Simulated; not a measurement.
{"film": "amorphous HfO₂", "gas": "H₂O", "method": "Plane-wave PAW DFT in VASP 6.6.1, at Γ, in fixed periodic cells with one neutral molecule or atom of the gas. The learned potential PET-MAD-S 1.6, with D3, proposed the sites and paths, and chose the optimiser's steps. Any structure here was then relaxed on r²SCAN+rVV10's own forces, with a cutoff of 400 eV and VASP's standard PAW datasets for most non-metals. Those settings also gave the vibrations, and leave multiple bonds such as N₂'s about 1% too long. Energies are single points at those structures, with more accurate datasets and a cutoff of 600 eV, in r²SCAN+rVV10, rev-vdW-DF2, PBE0-D3(BJ) and r²SCAN. The last lacks long-range dispersion, and any of them may prefer another site or path than the first's. Spin is assumed to be absent. Energies have no zero-point or thermal term, unless they say so.", "cells": "The film is modelled by 6 periodic cells, with no surface, which were chosen from 12 for a low energy and a wide gap. First the learned potential PET-MAD-S 1.6 quenched them from the melt at a median of about 70 K/ps, with springs to keep hot anions from pairing. r²SCAN, in an earlier build of our DFT code, then aged each by keeping whichever of over 100 local disturbances lowered it, and r²SCAN+rVV10 relaxed it to zero stress. This case tried 5 of them, with their atoms relaxed again in VASP.", "check_against_measurements": "This case has no verdict of its own. r²SCAN+rVV10's medians, with zero-point energy, were compared with measurements by marks that were set beforehand. Plain, melt-quenched amorphous SiO₂ passes, against silica glass. For He, Ne, H₂, O₂, Ar and N₂ the barriers to diffusion are off by 0.11 eV (14%) on average, and the permeabilities, at 200 to 1,000 °C, by a factor of 5. With Kr too, the permeabilities' activation energies are off by 0.16 eV (19%). Ar's barriers are too high, and O₂'s and N₂'s too low. SiO₂ of ordinary density that was built by bond switching is too open: its permeabilities are about 30 times too high, and their activation energies just miss their mark of 25%. A looser set of four barriers to diffusion, whose real films may differ from these cells, is off by 44%, and misses its mark of 35%. He's in amorphous ZrSiO₄ is within 1%, and water's is too low by under 10% in SiO₂ and by about a quarter in porous SiCOH, but H₂'s in hydrogenated carbon is six times too high. Against membranes that probably have pores or defects, with no mark, the activation energies of He and H₂ in SiC:H are six to eight times too high, and in the most methylated SiCOH, He's is about 20% too high and CO₂'s a third of the measured one. So a deposited film may pass a gas far more easily than these cells do.", "known_errors": "These are of the barrier to permeation in r²SCAN+rVV10, with percentages of the values' mean size. A case's cells scatter by 0.42 eV (37%) on average, as a standard deviation, so a median of five is itself rough. In cells of 22 films, nearly all of light elements, eight k-points or single points in a second code (our DFT code) each moved it by under 0.01 eV (under 1%) on average. Relaxing at the final settings moved it by 0.02 eV (1%), mostly through one cell that fell by a fifth. In the learned potential, eight copies of the cell with one molecule lowered it by 0.04 eV (3%) on average, and by up to 0.12 eV, in the 20 that converged. A harder search from another seed gave the same value, to 0.03 eV, in 24 of 28 cells, a lower one in two, a higher one in one, and no path in one. ", "film_alone": {"atoms_in_a_cell": {"Hf": 36, "O": 72}, "density_g_per_cm3": 9.67, "median_gap_at_Γ_eV": {"r²SCAN+rVV10": 4.43, "rev-vdW-DF2": 3.94, "PBE0-D3(BJ)": 6.33, "r²SCAN": 4.45}}, "definitions": "A cell's path is the lowest that was found on which the gas can go on without end, in any one direction, through the periodic film. A window is a narrow place between two voids, and a top is a maximum of the energy along a path. The barrier to permeation is the highest top's energy minus the free gas's, and is negative where the whole path lies below that. The barrier to diffusion is that top's energy minus the cell's lowest site's, for a gas that has come to equilibrium among the sites. The gas has to stay whole, with no new covalent bond, though it may bind to a metal's ion, and H₂O, NH₃, HF and H₂ to any cation. Nothing here includes pinholes, cracks, grain boundaries, pores wider than a cell or transport after a reaction, any of which can carry far more in a real film.", "cells_with_a_value": 0, "doubts": ["Some of these results are doubtful; see the notes after them."], "notes_on_the_results": {"doubts": ["The gas broke up or bonded to the film in 367 of the learned potential's 774 relaxations to a site. Those runs are left out. Many starts force it into tight places, so that share isn't a likelihood. Such a reaction could hold it more tightly, or carry it through in another form. A path also has to go round any hop in which it reacts, which can make the barrier far higher.", "There is no value in cells 1, 2, 3, 4 and 5. The learned potential found no endless path on which the gas that it was shown stays whole, so DFT had none to try."]}, "run_times": ["r²SCAN+rVV10 relaxation and vibrations of the free gas, in VASP (3 atoms): 507 s on 16 vCPUs (Intel Xeon).", "single points in r²SCAN+rVV10, then rev-vdW-DF2, then r²SCAN, then PBE0-D3(BJ), in VASP, 11 runs (3 to 111 atoms): 158 to 4,540 s each on 16 vCPUs (AMD EPYC, Intel Xeon).", "r²SCAN+rVV10 relaxation of the film alone, in VASP, 9 runs (108 atoms): 237 to 753 s each on 16 vCPUs (AMD EPYC, Intel Xeon).", "the search for sites and paths with the learned potential PET-MAD-S 1.6, 5 runs (111 atoms): 890 to 2,015 s each on 16 vCPUs (AMD EPYC, Intel Xeon).", "r²SCAN+rVV10 relaxation of the gas at a site, in VASP, 10 runs (111 atoms): 215 to 1,043 s each on 16 vCPUs (AMD EPYC, Intel Xeon).", "single points in r²SCAN+rVV10, in VASP, 5 runs (108 atoms): 368 to 930 s each on 16 vCPUs (AMD EPYC, Intel Xeon).", "r²SCAN+rVV10 vibrations of the gas in the held film, in VASP, 5 runs (111 atoms): 1,026 to 2,105 s each on 16 vCPUs (AMD EPYC, Intel Xeon)."]}